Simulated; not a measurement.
{"formula": "Fe(CO3)(O2)", "space_group": "P1", "property": "electronic permittivity and Born charges", "method": {"name": "HSE06 perturbation theory, with the ions held, on the structure from r²SCAN+U+rVV10 (U = 2.5 eV on Fe), in its magnetic order", "program": "dft", "known_error": "In our tests of HSE06 on 15 magnetic insulators, beside four in which it gave no value or didn't finish, the electronic permittivity was typically 6% from the measured one, and no crystal's mean error was much over 10%, except in two compounds of Eu, whose values were 20 and 51% too high."}, "notes": ["The indices and the reflectance, at normal incidence, hold well below the gap and above the vibrations, and the polarisability is by Clausius and Mossotti's relation. A single permittivity is a mean over directions, and the single index and the reflectance follow from the mean electronic permittivity. The principal indices are listed lowest first, and the birefringence is their spread.", "Tensors have x along a and y in the plane of a and b, and a Born tensor is that of the atom at its site's listed position, with a row for each direction of the field. An element's sites are numbered in the structure's order.", "The structure's stability wasn't tested in HSE06.", "The remaining notes are on the crystal's structure and ground state.", "In our tests on oxides, the gap in r²SCAN with a U missed measured ones by 0.5 eV on average, and was about as often too wide as too narrow.", "r²SCAN+U+rVV10 can choose the wrong magnetic order, or give one to a crystal that really has none."], "caution": "The crystal's structure or ground state is in some doubt; see the notes after the results.", "values": {"electronic_permittivity": 4.48, "refractive_index": 2.12, "principal_refractive_indices": [1.859, 1.925, 2.505], "birefringence": 0.646, "reflectance_below_the_gap": 0.128, "electronic_polarisability_Å3_per_formula_unit": 9.57, "electronic_permittivity_tensor": [[3.73, 0.13, 0.81], [0.13, 3.73, 0.25], [0.81, 0.25, 5.98]], "born_charges_e": [{"site": "Fe", "mean": 3.86, "tensor": [[3.89, -0.11, -0.03], [-0.14, 3.39, 0.4], [0.18, 0.18, 4.31]]}, {"site": "C", "mean": 2.68, "tensor": [[2.75, -0.03, 2.04], [0.04, 4.01, -0.12], [0.84, -0.11, 1.28]]}, {"site": "O1", "mean": -1.12, "tensor": [[-0.45, -0.19, -0.46], [0.11, -0.11, -0.1], [-0.81, -1.05, -2.79]]}, {"site": "O2", "mean": -1.65, "tensor": [[-2.1, -1.04, -0.69], [-0.72, -1.95, -0.25], [-0.22, -0.01, -0.9]]}, {"site": "O3", "mean": -1.87, "tensor": [[-1.9, 0.04, -0.16], [0.02, -3.01, -0.05], [-0.04, -0.01, -0.7]]}, {"site": "O4", "mean": -1.64, "tensor": [[-2.1, 1.15, -0.66], [0.79, -2.04, 0.29], [-0.46, 0.27, -0.78]]}, {"site": "O5", "mean": -0.26, "tensor": [[-0.09, 0.17, -0.05], [-0.09, -0.28, -0.18], [0.5, 0.74, -0.41]]}]}, "structure": {"cell": {"a": 3.808, "b": 4.425, "c": 4.564, "alpha": 82.5, "beta": 78.27, "gamma": 88.47}, "sites": [["Fe", "1a", 0, 0, 0], ["C", "1a", 0.4916, 0.4894, 0.0027], ["O", "1a", 0.0568, -0.0061, 0.5478], ["O", "1a", 0.2974, 0.3828, 0.8462], ["O", "1a", 0.4948, 0.7866, 1.0041], ["O", "1a", 0.681, 0.3273, 0.1605], ["O", "1a", 0.8998, 0.7897, 0.4408]], "relaxed_in": "r²SCAN+U+rVV10 (U = 2.5 eV on Fe)", "starting_structure": "a calculated one from the Alexandria database"}, "ground_state": {"method": "r²SCAN+U+rVV10", "program": "dft", "energy_above_hull_meV_per_atom": 165, "magnetic_order": "antiferromagnetic"}, "notes_on_the_results": {"notes": ["The remaining notes are on the crystal's structure and ground state.", "The crystal's relaxation moved far from the starting structure.", "The crystal's strongest bonds, judged by their lengths, formed layers before its relaxation, and now form a three-dimensional network."]}, "run_times": {"this_property": ["HSE06 single point (14 atoms, 32 k-points, spin-polarised): 17 s on 16 vCPUs (AMD EPYC).", "HSE06 DFPT permittivity and Born charges with their ground state (14 atoms, 32 k-points, further k-points of its own for the field's response, spin-polarised): 4.5 min on 16 vCPUs (Intel Xeon).", "Together these used 77 vCPU-minutes."]}}